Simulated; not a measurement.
{"what": "One F atom of 25 eV hits bare amorphous InGaZnO₄, along the normal, as an ion from a plasma would", "aimed_at": "a point 0.1 Å from the highest In atom", "series": "Other records change one of the energy, the projectile, the angle, the aim and the surface.", "method": "Born–Oppenheimer dynamics on r²SCAN forces from plane-wave PAW DFT in VASP, at a cutoff of 400 eV, with the PAW files O_GW_new, Zn_GW, In_d_GW, Ga_d_GW, H_GW and F_GW_new, the Γ point, Gaussian smearing of 0.08 eV and no dipole correction. Our script moved the atoms by velocity Verlet, with a varying time step. The slab was relaxed in r²SCAN, to forces of 0.04 eV/Å, and starts at rest, with no thermal or zero-point motion. The F arrives as a neutral atom with 25 eV far from the surface, and stands for an ion that has been neutralised on its way in. It starts spin-polarised, and the total spin is free to change. The atoms at the slab's back are on weak springs, with friction and a mass of at least 16 daltons, so that they take up the shock as a deep solid would. Atoms over 6.1 Å to the side of the first contact have a weaker friction, which takes up what would have spread sideways, unless the projectile has touched them or they're off their sites. Spin-polarised states are tried as atoms come loose. They're also tried every 70 steps while a bond is broken. From 60 fs on, up to 32 more trials come every four steps while a recoil of B, C, N, O, S, Se, Mo or W that has been torn from its bonds has no moment, or has come back with a high spin (when a lower one is tried), and up to 20 of them every ten steps while a bond is broken and there's no spin. A torn recoil counts as loose. If a trial's state is lower, and the atom or group that gains the moment is loose, that gets the difference back as motion, having been pulled back by too high a state. Otherwise the difference is lost. Whatever comes clear of the slab is taken out of the cell, and its energy is corrected for the rest of its way by calculating it and the slab apart. The run ends 60 fs after the last atom had 1 eV or was on its way out, or at a limit of time or steps. It goes on for up to 510 fs after the hardest collision while a halogen, or a projectile heavier than He, is driven in and most of the energy is potential, since it may then rebound. This one first stopped at 159 fs, and was continued in case a displaced atom had been slow only at its turning point. If a bond has changed, an atom other than H is over 2 Å from its place, or the slab has gained or lost an atom, it's then relaxed with its back held, which is a sudden quench. But this flight was stopped early, at 207 fs, and wasn't relaxed, so its greatest and closest values are those up to then. Any relaxation among its runs was at its first stop, and was set aside.", "surface": "The slab was cut from a glass that the learned potential PET-MAD-S 1.6 quenched from the melt, and that r²SCAN+rVV10 relaxed to zero stress. Its lower part is held, and carries three split water molecules. That potential placed the water, and annealed the slab, and r²SCAN+rVV10 then chose among several forms. This is one patch of 1.2 nm² of one glass, whose sites differ from each other and from other patches'. For this impact it was repeated sideways, to 2 times the area. The cell is Ga₂₄In₂₄Zn₂₄O₁₀₂H₁₂, over 233 Å², and 11.4 Å thick. Here only 40 atoms count as its back, and the rest are free.", "known_errors": "This is one trajectory, and no yield or mean. The first collision changes smoothly with the aim and the energy, but what leaves and what damage stays can change wholly with a shift of a few tenths of an Å, as a real surface's vibrations would bring. The surface is undamaged, where one under a plasma is soon disordered. The electrons stay in their ground state, so an ion's neutralisation energy and any heating of the electrons are left out. Along the part of its path that lies no more than 1 Å outside the slab, Lindhard and Scharff's formula puts the projectile's loss to them at 0.7 eV (3% of its energy), which is only a rough guide for so slow an atom. The usual cells' sizes and frictions were tested with the learned potential NEP89 and a ZBL repulsion, on 780 impacts of Ar at 25 to 75 eV on 13 surfaces, against cells of about 800 to 1,500 atoms, which for the amorphous ones were wider but no deeper. The projectile's fate was the same in 97%, and the energy that it kept differed by a mean 0.4% of the impact's. Where either cell lost an atom off its top, both lost as many in about 70%. The counts of broken bonds differed by 28% of their mean. This sort of impact hasn't been checked against measurements.", "doubts": ["Some of these results are doubtful; see the notes after them."], "depths": "Depths count down from the host's top, which is the highest atom of its own elements in the slab at rest, outside any loose molecule, and are negative above that. Bonds are judged by distance.", "first_atoms_near_the_line_of_flight_in_r²SCAN": [{"atom": "O", "depth_Å": 0.0, "off_the_line_by_Å": 1.69, "bonded_to": "1 Ga and 1 In", "its_shortest_bond_Å": 1.78, "Bader_charge_e": -1.15}, {"atom": "In", "depth_Å": 1.18, "off_the_line_by_Å": 0.1, "bonded_to": "4 O", "its_shortest_bond_Å": 1.98, "Bader_charge_e": 1.8}, {"atom": "O", "depth_Å": 0.99, "off_the_line_by_Å": 1.87, "bonded_to": "1 Ga and 1 In", "its_shortest_bond_Å": 1.78, "Bader_charge_e": -1.18}, {"atom": "O", "depth_Å": 2.4, "off_the_line_by_Å": 1.75, "bonded_to": "2 In and 1 Zn", "its_shortest_bond_Å": 1.85, "Bader_charge_e": -1.24}], "outcome_in_r²SCAN": "The F is reflected, and keeps 11.67 eV (46.7% of its energy). Nothing else leaves within 207 fs. The computing time ran out before the impact was over, so the slab wasn't relaxed.", "the_trajectory_in_r²SCAN": {"fs": 207, "steps": 119, "the_projectile's_greatest_depth_Å": -0.05, "its_closest_approaches_Å": {"Ga": 3.17, "In": 1.27, "O": 1.75}, "what_came_clear": [{"what": "F", "through": "the top", "clear_after_fs": 36, "kinetic_energy_far_away_eV": 11.67, "degrees_from_the_normal": 17, "turned_by_degrees": 163, "cost_of_the_rest_of_its_way_when_taken_out_eV": 0.51}], "greatest_kinetic_energy_of_one_of_the_slab's_atoms_eV": {"O": {"in_the_trajectory": 1.48, "from_a_head-on_collision_of_two_free_atoms": 24.82}, "In": {"in_the_trajectory": 10.95, "from_a_head-on_collision_of_two_free_atoms": 12.18}, "Ga": {"in_the_trajectory": 0.41, "from_a_head-on_collision_of_two_free_atoms": 16.83}, "Zn": {"in_the_trajectory": 0.66, "from_a_head-on_collision_of_two_free_atoms": 17.45}}, "where_the_energy_is_at_the_end_eV": {"the_motion_of_all_that_left": 11.67, "the_motion_of_all_that_stayed": 4.13, "potential_energy": 8.86, "taken_up_by_friction": 0.58, "lost_by_the_total's_error": -0.25}, "some_steps": {"columns": ["fs", "the projectile's depth, Å", "its kinetic energy, eV", "its nearest atom, Å", "the slab's kinetic energy, eV", "the potential energy, eV"], "rows": [[0.6, -2.46, 25.23, "O 2.99", 0.0, -0.24], [4.5, -1.83, 25.47, "O 2.49", 0.0, -0.49], [8.4, -1.2, 25.84, "O 2.07", 0.02, -0.87], [12.3, -0.57, 24.06, "In 1.75", 0.08, 0.81], [17.1, -0.05, 0.61, "In 1.27", 3.91, 20.7], [19.4, -0.13, 6.96, "In 1.43", 9.71, 8.27], [24.9, -0.71, 13.17, "In 2.26", 11.62, 0.29], [30.4, -1.3, 12.43, "O 2.81", 10.23, 2.44], [36.0, -1.9, 12.18, "O 3.22", 9.38, 3.57], [77.5, null, null, null, 5.83, 7.74], [203.6, null, null, null, 4.14, 8.88]]}}, "the_hardest_collision": {"about": "The step with the greatest force on the projectile, before anything had left. Its potential energy counts from the slab at rest and the projectile far away, and is a single point in each method on r²SCAN's structures.", "fs": 17.1, "depth_Å": -0.05, "nearest_atom": "In", "distance_Å": 1.27, "r²SCAN_force_eV_per_Å": 104.3, "the_projectile's_kinetic_energy_eV": 0.61, "potential_energy_eV": {"r²SCAN": 20.7, "r²SCAN+rVV10": 20.62, "PBEsol": 19.85, "RPBE": 21.3}, "the_methods'_spread": "1.45 eV, which is 6% of the impact's energy"}, "starting_structure": {"about": "36 atoms at and beneath the first contact, relaxed in r²SCAN. All places are in Cartesian Å, with x and y from the aim, and z from the host's top. The line of flight crosses x = y = 0 at z = -1.18.", "cell": [[-10.511, 10.751, 0.0], [-11.147, -10.751, 0.0], [0.0, 0.0, 25.4]], "r²SCAN_gap_on_these_k-points_eV": 2.0, "atoms": ["O -1.50 0.78 0.00", "O -2.44 3.76 -0.95", "O 1.87 0.12 -0.99", "In -0.09 -0.03 -1.18", "Ga -2.11 1.94 -1.21", "Ga -4.30 3.71 -1.34", "O -4.01 1.84 -1.58", "Zn -1.23 4.95 -1.62", "O 0.15 -5.13 -1.79", "O 0.47 5.62 -1.79", "O -3.46 -1.15 -2.03", "Zn -3.85 -2.99 -2.03", "O -0.68 -1.61 -2.40", "Ga -4.58 0.28 -2.41", "Zn -0.43 -3.44 -2.44", "O 4.51 -0.21 -2.57", "Ga 2.65 0.15 -2.59", "O -0.84 1.59 -2.60", "O -2.51 -4.27 -2.61", "Zn 1.52 -5.41 -3.12", "O 2.31 -1.43 -3.59", "In 4.35 -1.93 -3.80", "In -2.19 -1.06 -3.81", "O 2.20 1.46 -3.82", "O -3.83 0.30 -4.15", "O 0.50 -3.59 -4.20", "In 0.30 2.25 -4.23", "O 1.17 4.19 -4.57", "Ga 0.88 -1.83 -4.69", "O -2.85 -2.80 -4.96", "O -0.53 -0.60 -5.02", "Zn 3.63 1.45 -5.13", "O -2.43 2.41 -5.27", "O 0.16 2.05 -6.28", "O 1.62 -2.13 -6.38", "In -1.46 0.74 -6.59"]}, "notes_on_the_results": {"doubts": ["The run reached its limit of computing time at 207 fs, so more might yet have happened."]}, "run_times": ["r²SCAN relaxation in VASP, 2 runs (186 atoms): 4,363 to 9,011 s each on 32 vCPUs (AMD EPYC).", "single points of a free atom or molecule in VASP, in several spin states (r²SCAN) (1 atoms): 80 s on 16 vCPUs (AMD EPYC).", "a leg of a r²SCAN trajectory in VASP, 13 runs (187 atoms): 8,301 to 22,388 s each on 32 vCPUs (AMD EPYC, Intel Xeon).", "r²SCAN relaxation in VASP, after an impact, 2 runs (186 atoms): 7,156 to 26,136 s each on 32 vCPUs (AMD EPYC).", "single points in VASP (r²SCAN, r²SCAN+rVV10, PBEsol, RPBE), 2 runs (186 to 187 atoms): 1,738 to 4,458 s each on 32 vCPUs (AMD EPYC).", "single points of a free atom or molecule in VASP, in several spin states (r²SCAN, r²SCAN+rVV10, PBEsol, RPBE) (1 atoms): 267 s on 16 vCPUs (AMD EPYC).", "r²SCAN single point in VASP, with Bader's charges by critic2 (186 atoms): 1,355 s on 32 vCPUs (AMD EPYC)."]}